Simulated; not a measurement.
{"formula": "AgB2S4O16", "space_group": "P-1", "property": "infrared spectrum", "method": {"name": "r²SCAN, from the harmonic vibrations at Γ and the Born charges, with those charges from Berry phases, and with the electronic permittivity in HSE06", "program": "dft", "known_error": "In our tests of r²SCAN on 200 measured infrared and Raman lines of 41 crystals, half of the frequencies were within 1.6% and nine in ten within 7%, soft ones worst, but no intensity was compared with a measurement; none of those tests was on a magnet."}, "notes": ["In our tests HSE06's electronic permittivity was 5% below the measured one in MnO, and 7 to 25% below PBEsol+U's in four oxides.", "By symmetry, the optical modes are 33Ag, seen in Raman spectra alone; and 33Au, seen in infrared spectra alone.", "Only a few kinds of bond are examined in naming a mode's motion, so it may also stretch others.", "The lines are at their harmonic, transverse frequencies. Stability away from Γ wasn't calculated. Intensities are areas, averaged over directions and for a mole of the formula as it's written. A relative one has the largest as 100, and is null where symmetry forbids the line. Only the main shares of the kinetic energy are given.", "The remaining notes are on the crystal's structure and ground state.", "r²SCAN can choose the wrong magnetic order, or give one to a crystal that really has none."], "caution": "The crystal's structure or ground state is in some doubt; see the notes after the results.", "structure": {"cell": {"a": 5.533, "b": 7.157, "c": 8.347, "alpha": 74.27, "beta": 69.74, "gamma": 85.89}, "sites": [["Ag", "1a", 0, 0, 0], ["B", "2i", 0.1031, 0.2705, 0.4766], ["S", "2i", 0.0865, 0.4361, 0.7351], ["S", "2i", 0.2686, 0.9943, 0.2981], ["O", "2i", 0.0804, 0.0784, 0.2137], ["O", "2i", 0.0769, 0.7063, 0.1082], ["O", "2i", 0.1152, 0.4334, 0.3237], ["O", "2i", 0.1668, 0.7965, 0.429], ["O", "2i", 0.2174, 0.3328, 0.5888], ["O", "2i", 0.2772, 0.5375, 0.7574], ["O", "2i", 0.2793, 0.1198, 0.4172], ["O", "2i", 0.478, 0.0326, 0.8117]], "relaxed_in": "r²SCAN", "starting_structure": "a guess, made by putting other elements into another crystal's structure, and relaxing or resizing it with learned potentials"}, "values": {"infrared_active_lines": 33, "strongest_line_cm-1": 964, "its_intensity_km_per_mol": 5744, "total_intensity_km_per_mol": 20903, "highest_polar_longitudinal_frequency_cm-1": 1413, "lines": [{"frequency_cm-1": 52, "symmetry": "Ag", "relative_intensity": null, "raman_active": true, "kinetic_energy": "O 82%, S 18%"}, {"frequency_cm-1": 70, "symmetry": "Ag", "relative_intensity": null, "raman_active": true, "kinetic_energy": "O 93%"}, {"frequency_cm-1": 87, "symmetry": "Au", "relative_intensity": 0, "raman_active": false, "kinetic_energy": "O 77%"}, {"frequency_cm-1": 91, "symmetry": "Au", "relative_intensity": 0, "raman_active": false, "kinetic_energy": "O 55%, Ag 34%"}, {"frequency_cm-1": 95, "symmetry": "Ag", "relative_intensity": null, "raman_active": true, "kinetic_energy": "O 81%, S 19%"}, {"frequency_cm-1": 111, "symmetry": "Ag", "relative_intensity": null, "raman_active": true, "kinetic_energy": "O 85%"}, {"frequency_cm-1": 117, "symmetry": "Au", "relative_intensity": 0, "raman_active": false, "kinetic_energy": "O 53%, Ag 39%"}, {"frequency_cm-1": 129, "symmetry": "Au", "relative_intensity": 1, "raman_active": false, "kinetic_energy": "O 72%, Ag 23%"}, {"frequency_cm-1": 137, "symmetry": "Au", "relative_intensity": 0, "raman_active": false, "kinetic_energy": "Ag 57%, O 30%"}, {"frequency_cm-1": 138, "symmetry": "Ag", "relative_intensity": null, "raman_active": true, "kinetic_energy": "O 83%, S 16%"}, {"frequency_cm-1": 152, "symmetry": "Ag", "relative_intensity": null, "raman_active": true, "kinetic_energy": "O 84%"}, {"frequency_cm-1": 172, "symmetry": "Au", "relative_intensity": 2, "raman_active": false, "kinetic_energy": "O 47%, Ag 44%"}, {"frequency_cm-1": 198, "symmetry": "Ag", "relative_intensity": null, "raman_active": true, "kinetic_energy": "O 73%, S 27%"}, {"frequency_cm-1": 212, "symmetry": "Au", "relative_intensity": 0, "raman_active": false, "kinetic_energy": "O 77%, S 21%"}, {"frequency_cm-1": 238, "symmetry": "Ag", "relative_intensity": null, "raman_active": true, "kinetic_energy": "O 74%, S 26%"}, {"frequency_cm-1": 244, "symmetry": "Au", "relative_intensity": 0, "raman_active": false, "kinetic_energy": "O 88%"}, {"frequency_cm-1": 264, "symmetry": "Ag", "relative_intensity": null, "raman_active": true, "kinetic_energy": "O 73%, S 24%"}, {"frequency_cm-1": 293, "symmetry": "Ag", "relative_intensity": null, "raman_active": true, "kinetic_energy": "O 91%"}, {"frequency_cm-1": 296, "symmetry": "Au", "relative_intensity": 0, "raman_active": false, "kinetic_energy": "O 92%"}, {"frequency_cm-1": 307, "symmetry": "Au", "relative_intensity": 0, "raman_active": false, "kinetic_energy": "O 81%, S 17%"}, {"frequency_cm-1": 321, "symmetry": "Ag", "relative_intensity": null, "raman_active": true, "kinetic_energy": "O 76%, S 19%"}, {"frequency_cm-1": 337, "symmetry": "Au", "relative_intensity": 0, "raman_active": false, "kinetic_energy": "O 83%"}, {"frequency_cm-1": 365, "symmetry": "Ag", "relative_intensity": null, "raman_active": true, "kinetic_energy": "O 80%, S 19%"}, {"frequency_cm-1": 396, "symmetry": "Au", "relative_intensity": 0, "raman_active": false, "kinetic_energy": "O 96%"}, {"frequency_cm-1": 398, "symmetry": "Au", "relative_intensity": 0, "raman_active": false, "kinetic_energy": "O 87%"}, {"frequency_cm-1": 414, "symmetry": "Ag", "relative_intensity": null, "raman_active": true, "kinetic_energy": "O 84%"}, {"frequency_cm-1": 421, "symmetry": "Au", "relative_intensity": 1, "raman_active": false, "kinetic_energy": "O 94%"}, {"frequency_cm-1": 448, "symmetry": "Ag", "relative_intensity": null, "raman_active": true, "kinetic_energy": "O 92%"}, {"frequency_cm-1": 456, "symmetry": "Ag", "relative_intensity": null, "raman_active": true, "kinetic_energy": "O 89%"}, {"frequency_cm-1": 498, "symmetry": "Au", "relative_intensity": 3, "raman_active": false, "kinetic_energy": "O 77%, S 16%"}, {"frequency_cm-1": 513, "symmetry": "Ag", "relative_intensity": null, "raman_active": true, "kinetic_energy": "O 71%, S 20%"}, {"frequency_cm-1": 525, "symmetry": "Au", "relative_intensity": 15, "raman_active": false, "kinetic_energy": "O 74%, S 19%"}, {"frequency_cm-1": 533, "symmetry": "Ag", "relative_intensity": null, "raman_active": true, "kinetic_energy": "O 65%, S 20%"}, {"frequency_cm-1": 538, "symmetry": "Au", "relative_intensity": 7, "raman_active": false, "kinetic_energy": "O 63%, S 25%"}, {"frequency_cm-1": 549, "symmetry": "Ag", "relative_intensity": null, "raman_active": true, "kinetic_energy": "O 70%, S 28%"}, {"frequency_cm-1": 579, "symmetry": "Au", "relative_intensity": 11, "raman_active": false, "kinetic_energy": "O 78%, S 18%"}, {"frequency_cm-1": 590, "symmetry": "Au", "relative_intensity": 3, "raman_active": false, "kinetic_energy": "O 71%, S 25%"}, {"frequency_cm-1": 601, "symmetry": "Au", "relative_intensity": 3, "raman_active": false, "kinetic_energy": "O 84%"}, {"frequency_cm-1": 601, "symmetry": "Ag", "relative_intensity": null, "raman_active": true, "kinetic_energy": "O 71%, S 28%"}, {"frequency_cm-1": 612, "symmetry": "Ag", "relative_intensity": null, "raman_active": true, "kinetic_energy": "O 72%, S 25%"}, {"frequency_cm-1": 618, "symmetry": "Au", "relative_intensity": 3, "raman_active": false, "kinetic_energy": "O 70%, S 20%"}, {"frequency_cm-1": 627, "symmetry": "Ag", "relative_intensity": null, "raman_active": true, "kinetic_energy": "O 80%"}, {"frequency_cm-1": 696, "symmetry": "Ag", "relative_intensity": null, "raman_active": true, "kinetic_energy": "O 85%"}, {"frequency_cm-1": 723, "symmetry": "Au", "relative_intensity": 3, "raman_active": false, "kinetic_energy": "O 63%, S 36%"}, {"frequency_cm-1": 848, "symmetry": "Ag", "relative_intensity": null, "raman_active": true, "kinetic_energy": "B 48%, O 46%"}, {"frequency_cm-1": 851, "symmetry": "Au", "relative_intensity": 15, "raman_active": false, "kinetic_energy": "B 47%, O 44%"}, {"frequency_cm-1": 882, "symmetry": "Au", "relative_intensity": 34, "raman_active": false, "kinetic_energy": "O 56%, B 41%"}, {"frequency_cm-1": 887, "symmetry": "Ag", "relative_intensity": null, "raman_active": true, "kinetic_energy": "O 66%, B 30%", "motion": "stretches B–O"}, {"frequency_cm-1": 903, "symmetry": "Au", "relative_intensity": 42, "raman_active": false, "kinetic_energy": "O 67%, B 27%", "motion": "stretches B–O and S–O"}, {"frequency_cm-1": 910, "symmetry": "Ag", "relative_intensity": null, "raman_active": true, "kinetic_energy": "O 76%", "motion": "stretches S–O and B–O"}, {"frequency_cm-1": 953, "symmetry": "Au", "relative_intensity": 3, "raman_active": false, "kinetic_energy": "B 41%, S 36%, O 23%", "motion": "stretches S–O"}, {"frequency_cm-1": 960, "symmetry": "Ag", "relative_intensity": null, "raman_active": true, "kinetic_energy": "B 48%, S 31%, O 21%"}, {"frequency_cm-1": 964, "symmetry": "Au", "relative_intensity": 100, "raman_active": false, "kinetic_energy": "O 68%, S 24%", "motion": "stretches S–O"}, {"frequency_cm-1": 983, "symmetry": "Ag", "relative_intensity": null, "raman_active": true, "kinetic_energy": "O 62%, S 21%, B 17%", "motion": "stretches S–O"}, {"frequency_cm-1": 993, "symmetry": "Ag", "relative_intensity": null, "raman_active": true, "kinetic_energy": "O 40%, B 33%, S 27%", "motion": "stretches S–O"}, {"frequency_cm-1": 1020, "symmetry": "Au", "relative_intensity": 43, "raman_active": false, "kinetic_energy": "O 69%, S 16%", "motion": "stretches S–O and B–O"}, {"frequency_cm-1": 1072, "symmetry": "Ag", "relative_intensity": null, "raman_active": true, "kinetic_energy": "O 97%", "motion": "stretches S–O"}, {"frequency_cm-1": 1117, "symmetry": "Au", "relative_intensity": 4, "raman_active": false, "kinetic_energy": "O 61%, B 22%, S 17%", "motion": "stretches S–O and B–O"}, {"frequency_cm-1": 1119, "symmetry": "Ag", "relative_intensity": null, "raman_active": true, "kinetic_energy": "O 60%, B 22%, S 18%", "motion": "stretches S–O"}, {"frequency_cm-1": 1139, "symmetry": "Au", "relative_intensity": 26, "raman_active": false, "kinetic_energy": "O 62%, S 23%", "motion": "stretches S–O"}, {"frequency_cm-1": 1153, "symmetry": "Au", "relative_intensity": 0, "raman_active": false, "kinetic_energy": "O 72%, S 20%", "motion": "stretches S–O"}, {"frequency_cm-1": 1190, "symmetry": "Ag", "relative_intensity": null, "raman_active": true, "kinetic_energy": "O 62%, S 37%", "motion": "stretches S–O"}, {"frequency_cm-1": 1341, "symmetry": "Au", "relative_intensity": 25, "raman_active": false, "kinetic_energy": "O 58%, S 42%", "motion": "stretches S–O"}, {"frequency_cm-1": 1356, "symmetry": "Ag", "relative_intensity": null, "raman_active": true, "kinetic_energy": "O 57%, S 43%", "motion": "stretches S–O"}, {"frequency_cm-1": 1373, "symmetry": "Au", "relative_intensity": 14, "raman_active": false, "kinetic_energy": "O 58%, S 42%", "motion": "stretches S–O"}, {"frequency_cm-1": 1375, "symmetry": "Ag", "relative_intensity": null, "raman_active": true, "kinetic_energy": "O 58%, S 42%", "motion": "stretches S–O"}]}, "ground_state": {"method": "r²SCAN", "program": "dft", "energy_above_hull_meV_per_atom": 0, "magnetic_order": "ferromagnetic", "kind_of_order_is_decided_in_this_method": false}, "notes_on_the_results": {"notes": ["The Born charges, as means over directions and each element's atoms, are 2.35 for Ag, 2.92 for B, 3.92 for S and −1.49 for O. A line's dipole needn't follow from the mean Born charges, since their principal values run from 1.66 to 3.32 for Ag, from 1.99 to 3.49 for B, from 2.67 to 5.70 for S and from −3.79 to −0.47 for O.", "The remaining notes are on the crystal's structure and ground state.", "The magnetic order is undecided, since the lowest states are too close to rank with confidence.", "The gap depends on the order: in r²SCAN and on the same k-points, another state, with opposed spins and no net moment, has a gap that is 0.06 eV wider.", "Without a U, the gap in r²SCAN of a compound with moments on an open d shell can be several times too narrow."]}, "run_times": {"this_property": ["r²SCAN finite-difference Γ-point phonons with their ground state (23 atoms, 84 k-points, spin-polarised): 15 min on 16 vCPUs (AMD EPYC).", "r²SCAN single point with Berry-phase polarisation, 70 runs (23 atoms, 210 k-points, spin-polarised): 28 to 65 s each on 16 vCPUs, summing to 58 min.", "HSE06 single point (23 atoms, 36 k-points, spin-polarised): 58 s on 16 vCPUs (AMD EPYC).", "HSE06 DFPT permittivity and Born charges with their ground state (23 atoms, 36 k-points, further k-points of its own for the field's response, spin-polarised): 6.7 min on 32 vCPUs (AMD EPYC).", "Together these used 23 vCPU-hours."]}}